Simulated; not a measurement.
{"series": "decomposition of an adsorbed fragment, as the site changes (reaction: BCl₂* → BCl* + Cl*; crystal: Ge; face: (001)-2×1; cover of the other sites: none; other atom's group: Cl)", "what_changes": "the site", "about": "These values are gathered from the members' own records, and the series may have further members that aren't given here. A pair of members is compared in the methods that have both. The methods disagree on it if two put it in opposite orders, each by more than any stated margin, and it's otherwise too close to tell if one is within that margin. Signs are counted likewise. A percentage is null where the mean size is within the margin. Agreement between methods doesn't show that they're right.", "quantities": [{"quantity": "the barrier from the lowest earlier minimum on the surface to the saddle, in eV", "methods_and_checks": ["Plane-wave PAW DFT on slabs in the DFT code, with no zero-point terms. A learned potential proposed the structures, r²SCAN+rVV10 converged them, and any other method is a single point on those. This sort of step missed our check against measurements. Against a barrier that we estimated from the measured lifetime of SiH₃ on Si(001) and an assumed prefactor, with zero-point terms added and the lowest of our mechanisms, r²SCAN+rVV10 was 0.34 eV too low (36% of its size). On the same structures the error was 0.34 eV (37%) in HSE06-D3(BJ), 0.53 eV (56%) in rev-vdW-DF2, 0.40 eV (43%) in RPBE. RPBE has no dispersion term, so can put a state that dispersion binds, as it does a large adsorbed molecule, far too high. The methods' agreement is therefore also counted without it."], "members": [{"member": "at neighbouring atoms of two dimers in one row (Ge–BCl₂ and Ge–Cl)", "note": "Its own record lists a doubt.", "r²SCAN+rVV10": 0.93, "HSE06-D3(BJ)": 1.04, "rev-vdW-DF2": 0.9, "RPBE": 1.08}, {"member": "at the two atoms of one dimer (Ge–BCl₂ and Ge–Cl)", "r²SCAN+rVV10": 1.23, "HSE06-D3(BJ)": 1.37, "rev-vdW-DF2": 1.19, "RPBE": 1.27}], "agreement": {"margin": 0.03, "all methods but RPBE": {"on_each_member's_sign": {"agree": 2, "disagree": 0}, "on_each_pair's_order": {"agree": 1, "disagree": 0}}, "all methods": {"on_each_member's_sign": {"agree": 2, "disagree": 0}, "on_each_pair's_order": {"agree": 1, "disagree": 0}}, "HSE06-D3(BJ) against r²SCAN+rVV10": {"on_each_member's_sign": {"agree": 2, "disagree": 0}, "on_each_pair's_order": {"agree": 1, "disagree": 0}, "mean_difference": 0.125, "mean_absolute_difference_as_percent_of_the_mean_size": 11.6, "mean_absolute_difference_in_changes_between_members_as_percent_of_their_mean_size": 10.0}, "rev-vdW-DF2 against r²SCAN+rVV10": {"on_each_member's_sign": {"agree": 2, "disagree": 0}, "on_each_pair's_order": {"agree": 1, "disagree": 0}, "mean_difference": -0.035, "mean_absolute_difference_as_percent_of_the_mean_size": 3.2, "mean_absolute_difference_in_changes_between_members_as_percent_of_their_mean_size": 3.3}, "RPBE against r²SCAN+rVV10": {"on_each_member's_sign": {"agree": 2, "disagree": 0}, "on_each_pair's_order": {"agree": 1, "disagree": 0}, "mean_difference": 0.095, "mean_absolute_difference_as_percent_of_the_mean_size": 8.8, "mean_absolute_difference_in_changes_between_members_as_percent_of_their_mean_size": 36.7}}}, {"quantity": "the largest rise on the whole way from the reactants to the products, any desorption included, in eV", "methods_and_checks": ["Plane-wave PAW DFT on slabs in the DFT code, with no zero-point terms. A learned potential proposed the structures, r²SCAN+rVV10 converged them, and any other method is a single point on those. This sort of step missed our check against measurements. Against a barrier that we estimated from the measured lifetime of SiH₃ on Si(001) and an assumed prefactor, with zero-point terms added and the lowest of our mechanisms, r²SCAN+rVV10 was 0.34 eV too low (36% of its size). On the same structures the error was 0.34 eV (37%) in HSE06-D3(BJ), 0.53 eV (56%) in rev-vdW-DF2, 0.40 eV (43%) in RPBE. RPBE has no dispersion term, so can put a state that dispersion binds, as it does a large adsorbed molecule, far too high. The methods' agreement is therefore also counted without it."], "members": [{"member": "at neighbouring atoms of two dimers in one row (Ge–BCl₂ and Ge–Cl)", "note": "Its own record lists a doubt.", "r²SCAN+rVV10": 0.93, "HSE06-D3(BJ)": 1.04, "rev-vdW-DF2": 0.9, "RPBE": 1.08}, {"member": "at the two atoms of one dimer (Ge–BCl₂ and Ge–Cl)", "r²SCAN+rVV10": 1.23, "HSE06-D3(BJ)": 1.37, "rev-vdW-DF2": 1.19, "RPBE": 1.27}], "agreement": {"margin": 0.03, "all methods but RPBE": {"on_each_member's_sign": {"agree": 2, "disagree": 0}, "on_each_pair's_order": {"agree": 1, "disagree": 0}}, "all methods": {"on_each_member's_sign": {"agree": 2, "disagree": 0}, "on_each_pair's_order": {"agree": 1, "disagree": 0}}, "HSE06-D3(BJ) against r²SCAN+rVV10": {"on_each_member's_sign": {"agree": 2, "disagree": 0}, "on_each_pair's_order": {"agree": 1, "disagree": 0}, "mean_difference": 0.125, "mean_absolute_difference_as_percent_of_the_mean_size": 11.6, "mean_absolute_difference_in_changes_between_members_as_percent_of_their_mean_size": 10.0}, "rev-vdW-DF2 against r²SCAN+rVV10": {"on_each_member's_sign": {"agree": 2, "disagree": 0}, "on_each_pair's_order": {"agree": 1, "disagree": 0}, "mean_difference": -0.035, "mean_absolute_difference_as_percent_of_the_mean_size": 3.2, "mean_absolute_difference_in_changes_between_members_as_percent_of_their_mean_size": 3.3}, "RPBE against r²SCAN+rVV10": {"on_each_member's_sign": {"agree": 2, "disagree": 0}, "on_each_pair's_order": {"agree": 1, "disagree": 0}, "mean_difference": 0.095, "mean_absolute_difference_as_percent_of_the_mean_size": 8.8, "mean_absolute_difference_in_changes_between_members_as_percent_of_their_mean_size": 36.7}}}, {"quantity": "the reaction energy, in eV", "methods_and_checks": ["Plane-wave PAW DFT on slabs in the DFT code, with no zero-point terms. A learned potential proposed the structures, r²SCAN+rVV10 converged them, and any other method is a single point on those. This sort of step missed our check against measurements. Against a barrier that we estimated from the measured lifetime of SiH₃ on Si(001) and an assumed prefactor, with zero-point terms added and the lowest of our mechanisms, r²SCAN+rVV10 was 0.34 eV too low (36% of its size). On the same structures the error was 0.34 eV (37%) in HSE06-D3(BJ), 0.53 eV (56%) in rev-vdW-DF2, 0.40 eV (43%) in RPBE. RPBE has no dispersion term, so can put a state that dispersion binds, as it does a large adsorbed molecule, far too high. The methods' agreement is therefore also counted without it."], "members": [{"member": "at neighbouring atoms of two dimers in one row (Ge–BCl₂ and Ge–Cl)", "note": "Its own record lists a doubt.", "r²SCAN+rVV10": 0.22, "HSE06-D3(BJ)": 0.3, "rev-vdW-DF2": 0.36, "RPBE": 0.42}, {"member": "at the two atoms of one dimer (Ge–BCl₂ and Ge–Cl)", "r²SCAN+rVV10": 0.31, "HSE06-D3(BJ)": 0.39, "rev-vdW-DF2": 0.42, "RPBE": 0.58}], "agreement": {"margin": 0.03, "all methods but RPBE": {"on_each_member's_sign": {"agree": 2, "disagree": 0}, "on_each_pair's_order": {"agree": 1, "disagree": 0}}, "all methods": {"on_each_member's_sign": {"agree": 2, "disagree": 0}, "on_each_pair's_order": {"agree": 1, "disagree": 0}}, "HSE06-D3(BJ) against r²SCAN+rVV10": {"on_each_member's_sign": {"agree": 2, "disagree": 0}, "on_each_pair's_order": {"agree": 1, "disagree": 0}, "mean_difference": 0.08, "mean_absolute_difference_as_percent_of_the_mean_size": 30.2, "mean_absolute_difference_in_changes_between_members_as_percent_of_their_mean_size": 0.0}, "rev-vdW-DF2 against r²SCAN+rVV10": {"on_each_member's_sign": {"agree": 2, "disagree": 0}, "on_each_pair's_order": {"agree": 1, "disagree": 0}, "mean_difference": 0.125, "mean_absolute_difference_as_percent_of_the_mean_size": 47.2, "mean_absolute_difference_in_changes_between_members_as_percent_of_their_mean_size": 33.3}, "RPBE against r²SCAN+rVV10": {"on_each_member's_sign": {"agree": 2, "disagree": 0}, "on_each_pair's_order": {"agree": 1, "disagree": 0}, "mean_difference": 0.235, "mean_absolute_difference_as_percent_of_the_mean_size": 88.7, "mean_absolute_difference_in_changes_between_members_as_percent_of_their_mean_size": 77.8}}}]}